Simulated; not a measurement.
{"formula": "CdC5ONH5Cl2", "space_group": "C2/c", "property": "band gap under pressure", "method": {"name": "r²SCAN+rVV10, from cells of slightly less and more volume with the shape and atoms relaxed, at 0 K", "program": "dft", "known_error": "In our tests of r²SCAN on nine mostly stiff crystals without moments, the gap's dE/d ln V was on average 1.0 eV from the measured one and its dE/dP 7 meV per GPa, though a soft crystal's error per GPa can be many times that."}, "notes": ["Its molecules, chains or layers are only weakly bound to one another, so the modulus, and any slope per GPa, is rough.", "The remaining notes are on the crystal's structure and ground state.", "The gap in r²SCAN+rVV10 is typically 20 to 30% too narrow, by our tests."], "caution": "Some of these results are doubtful; see the notes after them.", "structure": {"cell": {"a": 9.147, "b": 15.418, "c": 6.68, "beta": 127.26}, "sites": [["N", "4e", 0, 0.3679, 0.25], ["H", "4e", 0, 0.4339, 0.25], ["H", "8f", 0.0885, 0.2031, 0.6323], ["H", "8f", 0.0882, 0.3651, 0.6174], ["Cd", "4a", 0, 0, 0], ["C", "4e", 0, 0.1887, 0.25], ["C", "8f", 0.0478, 0.2367, 0.4633], ["C", "8f", 0.0486, 0.3252, 0.4585], ["O", "4e", 0, 0.105, 0.25], ["Cl", "8f", 0.2453, 0.0612, 0.9562]], "relaxed_in": "r²SCAN+rVV10", "starting_structure": "a measured one from the Crystallography Open Database"}, "values": {"gap_slope_with_pressure_meV_per_GPa": -96.1, "gap_slope_with_log_volume_eV": 2.06, "least_direct_gap_slope_with_log_volume_eV": 1.94, "hydrostatic_bulk_modulus_GPa": 21.4}, "ground_state": {"method": "r²SCAN+rVV10", "program": "dft", "energy_above_hull_meV_per_atom": 171, "band_gap_eV": 3.76, "magnetic_order": "none"}, "notes_on_the_results": {"notes": ["With 2% less and more volume (steps of 0.02 in ln V), and the shape and atoms relaxed, the pressure changes by +0.46 and −0.40 GPa, which is a bulk modulus of 21.4 GPa. Each 1% of volume changes a by 0.50%, b by 0.18% and c by 0.19%, and the angles too.", "The r²SCAN+rVV10 gap changes by −44 meV when squeezed and by +38 meV when stretched, so dE/d ln V is 2.06 eV and dE/dP is −96.1 meV per GPa.", "The least direct gap changes by −42 meV when squeezed and by +36 meV when stretched, so its dE/d ln V is 1.94 eV and its dE/dP is −90.5 meV per GPa.", "In this method a strain lowers the structure's energy, so it is mechanically unstable, and these results are for it with its symmetry kept."]}, "run_times": {"this_property": ["r²SCAN+rVV10 relaxation in a fixed cell, 7 runs (30 atoms, 120 k-points): from 14 s (1 step) to 39 s (7 steps) on 16 vCPUs (AMD EPYC), summing to 3.2 min.", "r²SCAN+rVV10 single point with band energies, 3 runs (30 atoms, 36 k-points, bands at 61 k-points): 11 to 14 s each on 16 vCPUs (AMD EPYC), summing to 38 s.", "Together these used 62 vCPU-minutes."]}}